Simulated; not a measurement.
{"formula": "La3Ga3Al2SnO14", "space_group": "P321", "property": "Seebeck coefficient against doping and temperature", "of": {"carriers": "electrons"}, "method": {"name": "Boltzmann equation at a constant relaxation time, on HSE06's bands with spin–orbit coupling, as our own script fitted them to its levels and r²SCAN's", "program": "The DFT code and BoltzTraP2 26.3.1", "known_error": "In our only tests with gaps over 1 eV in r²SCAN, on three oxides and TiCoSb, whose gaps reach 2.2 eV, it fell short of all 14 measured coefficients, typically by a third."}, "notes": ["BoltzTraP2 interpolated the bands from 51 k-points that symmetry leaves distinct, and misses further points near the edges by about 3 meV.", "Each mass is that of one parabolic band with as many electrons and the same conductivity or Seebeck coefficient.", "The values without an axis are for grains of all orientations side by side.", "While one sign of carrier conducts, the coefficient depends on how the relaxation time changes with energy, and not on its length. The second set of values has scattering in proportion to the density of states, which in doped crystals missed measurements by more, nearly always falling short, and sometimes had the wrong sign.", "The highest power factor is sought among the dopings of 10¹⁷ to 10²¹ per cm³ that give the coefficient the carriers' own sign, and leave the Fermi level within 0.5 eV of the gap.", "Doping only moves the Fermi level in the static crystal's bands, which is crude at 10²¹ per cm³. Phonon drag and polarons are left out, and whether the crystal can be so doped or so heated isn't calculated.", "The remaining notes are on the crystal's structure and ground state.", "The gap in r²SCAN is typically 20 to 30% too narrow, by our tests."], "caution": "Some of these results are doubtful; see the notes after them.", "values": {"net_doping_per_cm3": [1e+18, 1e+19, 1e+20, 1e+21], "seebeck_coefficient_microvolt_per_K": {"300 K": [-383, -195, -62, null], "600 K": [-476, -282, -114, null], "900 K": [-530, -334, -153, null]}, "seebeck_coefficient_with_scattering_by_density_of_states_microvolt_per_K": {"300 K": [-333, -150, -37, null], "600 K": [-423, -230, -74, null], "900 K": [-476, -280, -105, null]}, "seebeck_coefficient_by_axis_microvolt_per_K": {"a": {"300 K": [-382, -193, -62, null], "600 K": [-474, -280, -113, null], "900 K": [-528, -332, -151, null]}, "c": {"300 K": [-386, -199, -63, null], "600 K": [-480, -285, -115, null], "900 K": [-534, -338, -157, null]}}, "conductivity_over_relaxation_time_1e18_per_ohm_m_s": {"300 K": [0.064, 0.63, 5.8, null], "600 K": [0.06, 0.6, 5.6, null], "900 K": [0.057, 0.57, 5.4, null]}, "conductivity_over_relaxation_time_by_axis_1e18_per_ohm_m_s": {"a": {"300 K": [0.064, 0.63, 5.6, null], "600 K": [0.06, 0.59, 5.5, null], "900 K": [0.056, 0.56, 5.3, null]}, "c": {"300 K": [0.063, 0.62, 6.0, null], "600 K": [0.061, 0.61, 5.9, null], "900 K": [0.059, 0.59, 5.7, null]}}, "fermi_level_above_the_conduction_band_bottom_eV": {"300 K": [-0.05, 0.02, 0.17, null], "600 K": [-0.16, -0.03, 0.15, null], "900 K": [-0.29, -0.1, 0.13, null]}, "conductivity_mass_in_electron_masses": {"300 K": [0.44, 0.45, 0.49, null], "600 K": [0.47, 0.47, 0.5, null], "900 K": [0.49, 0.49, 0.52, null]}, "seebeck_mass_in_electron_masses": {"300 K": [0.42, 0.43, 0.46, null], "600 K": [0.44, 0.44, 0.45, null], "900 K": [0.44, 0.45, 0.45, null]}, "highest_power_factor_over_relaxation_time_1e10_W_per_m_K2_s": {"300 K": 2.6, "600 K": 7.4, "900 K": 13}, "doping_at_that_power_factor_per_cm3": {"300 K": 3e+19, "600 K": 7e+19, "900 K": 1e+20}, "seebeck_coefficient_at_that_power_factor_microvolt_per_K": {"300 K": -130, "600 K": -133, "900 K": -145}, "gap_of_these_bands_eV": 5.51}, "structure": {"cell": {"a": 8.248, "c": 5.129}, "sites": [["La", "3e", 0.4299, 0, 0], ["Ga", "3f", 0.7525, 0, 0.5], ["Al", "2d", "1/3", "2/3", 0.4638], ["Sn", "1a", 0, 0, 0], ["O", "2d", "1/3", "2/3", 0.8024], ["O", "6g", 0.0857, 0.2286, 0.7603], ["O", "6g", 0.1529, 0.6877, 0.3126]], "relaxed_in": "r²SCAN", "starting_structure": "a calculated one from the Materials Project"}, "ground_state": {"method": "r²SCAN", "program": "dft", "energy_above_hull_meV_per_atom": 17, "magnetic_order": "none"}, "notes_on_the_results": {"notes": ["The bands are r²SCAN's, corrected by a fit to HSE06's own levels at 36 k-points. Near the edges the fit misses a point that is left out of it by about 5 meV, on average.", "The bands have a gap of 5.51 eV, against a gap of 4.48 eV in r²SCAN with spin–orbit coupling. HSE06 places f bands only roughly, so these results would be unreliable if the narrow f bands of La lay near a band edge, which this calculation doesn't tell.", "Within 0.3 eV of their bottom, the conduction bands have minima at Γ (one valley).", "A null Seebeck coefficient at one doping is where the Fermi level would lie over 0.5 eV beyond the gap, which wasn't calculated."]}, "run_times": {"this_property": ["r²SCAN+SOC single point with band energies, 5 runs (23 atoms, 36 k-points): from 19 s (bands at 9 k-points) to 1.9 min (bands at 52 k-points) on 16 vCPUs, summing to 4.0 min.", "Gaussian-process model of a hybrid's correction to the bands, 3 runs: 1 to 3 s each on 4 vCPUs (AMD EPYC), summing to 6 s.", "HSE06+SOC single point with band energies, 3 runs (23 atoms, 16 k-points, light settings): from 2.6 min (bands at 9 k-points) to 5.6 min (bands at 12 k-points) on 32 vCPUs, summing to 14 min.", "BoltzTraP2, band interpolation and Boltzmann transport (23 atoms, 40 bands, 51 irreducible k-points): 15 s on 4 vCPUs (AMD EPYC).", "BoltzTraP2, band interpolation and search for valleys (23 atoms, 40 bands, 51 irreducible k-points): 5 s on 4 vCPUs (AMD EPYC).", "Together these used 8.3 vCPU-hours."]}}